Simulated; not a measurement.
{"formula": "Gd2WO6", "space_group": "P2_12_12_1", "property": "altermagnetism and spin splitting", "method": {"name": "r²SCAN", "program": "dft", "known_error": "Its classing of a given order agreed with a second analysis for all 137 antiferromagnets in our tests, and r²SCAN overstated the largest splitting by 40% in the one metal that we set against photoemission (Yang et al., arXiv:2405.12575)."}, "notes": ["These values belong to the calculated collinear order, which may well not be the real one, and another order would have others.", "A mean splitting is over a k-mesh with points where symmetry allows no splitting, which in our tests made it typically 5% too low, and can hide most of a small one.", "The search can miss an order that alternates from cell to cell, which would be no altermagnet. In our tests on 166 altermagnets that such a search had put below all other sorts of order, a missed one cut that lead by over 25% in a quarter of them, and lay below the altermagnet in two.", "The remaining notes are on the crystal's structure and ground state.", "A real form can lie above another if it is made at high pressure or temperature. DFT can also misrank two forms, as r²SCAN puts rutile above anatase, and hcp Co above bcc.", "In a wide-gap oxide of Ti, V, Nb, Ta, Mo or W, the gap in r²SCAN is typically 0 to 15% below the measured edge of absorption, by our tests.", "r²SCAN can choose the wrong magnetic order, or give one to a crystal that really has none."], "caution": "The crystal's structure or ground state is in some doubt; see the notes after the results.", "structure": {"cell": {"a": 5.285, "b": 9.15, "c": 10.016}, "sites": [["Gd", "4a", 0.0218, 0.1037, 0.4648], ["Gd", "4a", 0.0342, 0.2194, 0.8712], ["W", "4a", 0.0405, 0.4954, 0.3482], ["O", "4a", 0.077, 0.8464, 0.0288], ["O", "4a", 0.173, 0.9518, 0.2924], ["O", "4a", 0.1872, 0.6364, 0.8201], ["O", "4a", 0.1897, 0.6383, 0.2379], ["O", "4a", 0.226, 0.112, 0.0668], ["O", "4a", 0.2495, 0.5898, 0.492]], "relaxed_in": "r²SCAN", "starting_structure": "a calculated one from the Materials Project"}, "values": {"is_altermagnet": true, "largest_spin_moment_within_a_sphere_μB": 6.87, "wave_type": "d", "mean_splitting_in_the_top_1_eV_of_filled_states_eV": 0.007, "mean_splitting_in_the_bottom_1_eV_of_empty_states_eV": 0.005, "largest_splitting_in_those_filled_states_eV": 0.07, "is_clearly_below_other_sorts_of_order": false, "best_other_order_less_best_altermagnet_meV_per_magnetic_atom": 0.1}, "ground_state": {"method": "r²SCAN", "program": "dft", "energy_above_hull_meV_per_atom": 8, "magnetic_order": "antiferromagnetic", "kind_of_order_is_decided_in_this_method": false}, "notes_on_the_results": {"notes": ["In the calculated order, spins are opposed in all of the Gd2–Gd2 pairs at 3.74 Å and in all of the Gd1–Gd1 pairs at 3.83 Å. An element's sites are numbered as they come in the structure. The real crystal's pattern can be another.", "It is an altermagnet, of d-wave type. No translation or inversion takes one spin's atoms to the other's, but a twofold screw rotation does. So the two spins' bands are split, with a sign that changes across two surfaces through Γ. Of the orders that were searched, the best that isn't an altermagnet lies within 0.5 meV per Gd of it, which is too close to rank.", "The splittings leave out spin–orbit coupling, and are between each band and the same band of the other spin at its k-point. The largest splitting found in the top 1 eV of the filled states is 0.070 eV, between −0.81 and −0.74 eV from the valence top, at a point near k = (0.17, 0, 0.33). Bands are paired in order of energy, which understates a splitting where they cross. Here k is in the reciprocal axes of the conventional cell.", "The remaining notes are on the crystal's structure and ground state.", "The crystal lies 8 meV per atom above another structure of this formula, one built by analogy with a form of Sm₂WO₆, in space group P2/c.", "The magnetic order is undecided, since the lowest states are too close to rank with confidence."]}}